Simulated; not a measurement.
{"formula": "CaMn2P2", "space_group": "P-3m1", "property": "electronic permittivity and Born charges", "method": {"name": "HSE06 perturbation theory, with the ions held, on the structure from r²SCAN, in its magnetic order and averaged over that order's domains", "program": "dft", "known_error": "In our tests of HSE06 on 15 magnetic insulators, beside four in which it gave no value or didn't finish, the electronic permittivity was typically 6% from the measured one, and no crystal's mean error was much over 10%, except in two compounds of Eu, whose values were 20 and 51% too high."}, "notes": ["The structure's stability wasn't tested in HSE06.", "The remaining notes are on the crystal's structure and ground state.", "r²SCAN can choose the wrong magnetic order, or give one to a crystal that really has none."], "caution": "Some of these results are doubtful; see the notes after them.", "structure": {"cell": {"a": 4.05, "c": 6.836}, "sites": [["Ca", "1a", 0, 0, 0], ["Mn", "2d", "1/3", "2/3", 0.3737], ["P", "2d", "1/3", "2/3", 0.734]], "relaxed_in": "r²SCAN", "starting_structure": "a calculated one from the Materials Project"}, "values": {"electronic_permittivity": null, "refractive_index": null, "principal_refractive_indices": null, "birefringence": null, "reflectance_below_the_gap": null, "electronic_polarisability_Å3_per_formula_unit": null, "electronic_permittivity_tensor": null, "born_charges_e": null}, "ground_state": {"method": "r²SCAN", "program": "dft", "energy_above_hull_meV_per_atom": 0, "magnetic_order": "antiferromagnetic"}, "notes_on_the_results": {"notes": ["The numbers that follow are only as calculated, and are too unsure to count as results. The response to a field didn't converge with the k-points of our usual mesh, and a run on a finer one gave no result.", "Electronic permittivity ε∞, with the ions held: 8.83 in the plane of a and b and 8.78 along c, with a mean of 8.81. Well below the gap and above the vibrations, the mean gives a refractive index of 2.969, and the birefringence is 0.008, with the lower index for a field along c.", "Born charges in e, as means over directions: Ca +2.56 (principal values +2.20, +2.20 and +3.28), Mn +1.33 (principal values +1.06, +1.47 and +1.47), P −2.61.", "Where the gap without exact exchange is narrow or closed, as it is here, HSE06's electronic permittivity can be far off.", "The remaining notes are on the crystal's structure and ground state.", "In its magnetic order, a distortion strains the crystal by up to 0.3% and shifts atoms by up to 0.03 Å, which is averaged out in the structure that is given.", "Without a U, the gap in r²SCAN of a compound with moments on an open d shell can be several times too narrow."]}, "run_times": {"this_property": ["HSE06 single point (20 atoms, 24 k-points, spin-polarised): 43 s on 16 vCPUs (AMD EPYC).", "HSE06 DFPT permittivity and Born charges with their ground state (20 atoms, 24 k-points, spin-polarised): 39 min on 32 vCPUs (AMD EPYC).", "PBEsol+U single point (20 atoms, 30 k-points, spin-polarised): 15 s on 4 vCPUs (AMD EPYC).", "PBEsol+U single point (20 atoms, 96 k-points, spin-polarised): 11 s on 16 vCPUs (AMD EPYC).", "PBEsol+U single point with band energies, 2 runs (20 atoms, 96 k-points, spin-polarised): 14 s (bands at 5 k-points) and 29 s (bands at 65 k-points) on 16 vCPUs (AMD EPYC).", "HSE06 DFPT permittivity and Born charges with their ground state, unfinished (20 atoms, 90 k-points, spin-polarised): 12 h on 32 vCPUs (AMD EPYC).", "Together these used 391 vCPU-hours."]}}